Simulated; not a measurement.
{"formula": "MgTiSiO5", "space_group": "P1", "property": "band gap under pressure", "method": {"name": "r²SCAN, from cells of slightly less and more volume with the shape and atoms relaxed, at 0 K", "program": "dft", "known_error": "In our tests of r²SCAN on nine mostly stiff crystals without moments, the gap's dE/d ln V was on average 1.0 eV from the measured one and its dE/dP 7 meV per GPa, though a soft crystal's error per GPa can be many times that."}, "notes": ["The remaining notes are on the crystal's structure and ground state.", "In a wide-gap oxide of Ti, V, Nb, Ta, Mo or W, the gap in r²SCAN is typically 0 to 15% below the measured edge of absorption, by our tests."], "caution": "Some of these results are doubtful; see the notes after them.", "values": {"gap_slope_with_pressure_meV_per_GPa": null, "gap_slope_with_log_volume_eV": null, "least_direct_gap_slope_with_log_volume_eV": null, "hydrostatic_bulk_modulus_GPa": 91.1}, "structure": {"cell": {"a": 5.16, "b": 5.388, "c": 6.988, "alpha": 105.23, "beta": 101.95, "gamma": 107.97}, "sites": [["Mg", "1a", 0, 0, 0], ["Mg", "1a", 0.3182, 0.5841, 0.4117], ["Ti", "1a", 0.6572, 0.2934, 0.2123], ["Ti", "1a", 0.6632, 0.2889, 0.7128], ["Si", "1a", 0.3476, 0.615, 0.9472], ["Si", "1a", 0.972, 0.9682, 0.4614], ["O", "1a", 0.0605, 0.4969, 0.7493], ["O", "1a", 0.2602, 0.0851, 0.6576], ["O", "1a", 0.3502, 0.4279, 0.102], ["O", "1a", 0.3545, 0.9152, 0.0861], ["O", "1a", 0.5616, 0.3636, 0.4515], ["O", "1a", 0.6319, 0.6474, 0.8722], ["O", "1a", 0.6882, 0.9348, 0.5368], ["O", "1a", 0.7587, 0.219, 0.9557], ["O", "1a", 0.9648, 0.6685, 0.3206], ["O", "1a", 0.9688, 0.1569, 0.3077]], "relaxed_in": "r²SCAN", "starting_structure": "a calculated one from the Alexandria database"}, "ground_state": {"method": "r²SCAN", "program": "dft", "energy_above_hull_meV_per_atom": 57, "band_gap_eV": 3.31, "magnetic_order": "none"}, "notes_on_the_results": {"notes": ["With 2% less and more volume (steps of 0.02 in ln V), and the shape and atoms relaxed, the pressure changes by +1.97 and −1.67 GPa, which is a bulk modulus of 91.1 GPa. Each 1% of volume changes a by 0.27%, b by 0.16% and c by 0.57%, and the angles too.", "The r²SCAN gap changes by −22 meV when squeezed and by +38 meV when stretched. Those make no single slope. The squeezed side alone gives a dE/d ln V of 1.08 eV and the stretched side 1.89, and neither counts as a result.", "The least direct gap changes by −26 meV when squeezed and by +44 meV when stretched. Those make no single slope. The squeezed side alone gives a dE/d ln V of 1.30 eV and the stretched side 2.22, and neither counts as a result."]}, "run_times": {"this_property": ["r²SCAN relaxation in a fixed cell, 9 runs (16 atoms, 245 k-points): from 22 s (1 step) to 97 s (7 steps) on 16 vCPUs, summing to 8.9 min.", "r²SCAN single point with band energies, 3 runs (16 atoms, 64 k-points): from 13 s (bands at 94 k-points) to 22 s (bands at 107 k-points) on 16 vCPUs (AMD EPYC), summing to 52 s.", "Together these used 2.6 vCPU-hours."]}}